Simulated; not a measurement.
{"formula": "CsCl2F", "space_group": "P4/mmm", "property": "electric field gradients and quadrupole couplings", "method": {"name": "r²SCAN+rVV10", "program": "dft", "known_error": "In our tests on 74 crystals, 83 quadrupole couplings of various elements lay typically 10% from the measured ones, and within 25% four times in five, though small ones can be far off."}, "notes": ["The gradients are for atoms at rest. Vzz is the tensor's principal value of largest size. A coupling is the size of eQVzz/h, for the isotope's tabulated quadrupole moment Q (Stone, IAEA, INDC(NDS)-0833, 2021).", "The remaining notes are on the crystal's structure and ground state.", "The gap of a halide in r²SCAN+rVV10 is typically 25 to 35% too narrow, by our tests."], "structure": {"cell": {"a": 4.143, "c": 6.868}, "sites": [["Cs", "1a", 0, 0, 0], ["Cl", "2h", 0.5, 0.5, 0.3489], ["F", "1c", 0.5, 0.5, 0]], "relaxed_in": "r²SCAN+rVV10", "starting_structure": "a calculated one, made by putting other elements into a structure from the Materials Project or the Crystallography Open Database and relaxing it with the learned potential PET-OMat"}, "values": {"sites": {"Cs": {"Vzz_1e21_V_per_m2": 11.7, "asymmetry": 0.0, "isotope": "133Cs", "quadrupole_coupling_size_MHz": 0.97, "highest_NQR_line_MHz": 0.208}, "Cl": {"Vzz_1e21_V_per_m2": 50.6, "asymmetry": 0.0, "Vzz_axis": "along c (towards a neighbouring Cl)", "isotope": "35Cl", "quadrupole_coupling_size_MHz": 100, "highest_NQR_line_MHz": 50.0}, "F": {"Vzz_1e21_V_per_m2": 8.66, "asymmetry": 0.0}}}, "ground_state": {"method": "r²SCAN+rVV10", "program": "dft", "energy_above_hull_meV_per_atom": 12, "magnetic_order": "none"}, "notes_on_the_results": {"notes": ["By Löwdin's projections, Cl's p orbital along the axis of Vzz holds 1.10 electrons, and the two across it 1.95 each on average. These counts move charge from anions to cations, so they compare only between sites with like neighbours, and to about 0.03 electron. In our tests such counts followed large changes of a gradient, but not always those of about 10%."]}, "run_times": {"this_property": ["r²SCAN+rVV10 single point with electric field gradients (4 atoms, 384 k-points): 13 s on 4 vCPUs (Intel Xeon).", "r²SCAN+rVV10 single point (4 atoms, 384 k-points): 14 s on 4 vCPUs (Intel Xeon).", "Together these used 1.8 vCPU-minutes."]}}